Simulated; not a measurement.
{"material": "amorphous Ti₇₂Ba₂₈ oxide", "family": "optical oxide films and glasses", "design": {"base": "Ti", "second": "Ba", "second_percent": 28, "third": null, "third_percent": 0, "fourth": null, "fourth_percent": 0}, "nominal_atomic_percent": {"Ba": 10.29, "O": 63.24, "Ti": 26.47}, "method": "One cell of this glass, which learned potentials quenched from the melt and DFT then relaxed. One cell's values scatter about the glass's. Springs kept the hot anions from pairing. So fast a quench leaves more disorder than a real glass has, and the composition may really crystallise or unmix. VASP then calculated the cells in r²SCAN+rVV10 at one k-point, without spin. A cell counts as relaxed if no force is over 0.15 eV/Å. A learned potential proposes how the ions follow a strain or a field, and directions in which it slides are pinned. That can leave one cell's modulus a fifth too high. The moduli are Voigt's averages, an upper bound. Neighbours are counted within 1.32 times the cation's usual distance to its three nearest anions, and their means are over the cations. The mean bond length averages each kind of bond's median. The formation energy is from the elements' crystals and molecules, whose runs had their own cutoff and k-meshes, with no correction. The electrons' responses are plain r²SCAN's. The spectrum is of independent electrons on a finer mesh, with the empty bands raised by HSE06's shift. Tauc's line is fitted where α is 30,000 to 200,000 per cm, and no gap is given where it ends well below the cells' lowest transitions. The index is at 633 nm, from ε∞ in a finite field, with that spectrum's dispersion.", "check_against_measurements": {"summary": "Against measurements on dense films and bulk glasses of oxides and oxynitrides, this method's mean error, and its root-mean-square error in a change, were: density 1% low and 5% (45 cases); Young's modulus 18% low and 21% (29 cases); index 1% high and 3% (34 cases); dielectric constant κ 3% low and 37% (76 cases); Tauc gap 13% low and 23% (31 cases, and 1 with no value). Over amorphous materials of all sorts, they were 1% high and 2% for 50 bond lengths, and 1% high and 13% for 53 coordination numbers. No formation energy or thermal conductivity was compared.", "properties": {"density": {"bar": "met", "least_change_taken_as_resolved": "12%"}, "Young's modulus": {"bar": "missed, with an error in a change of 21% (23% among films), against a bar of 11% and 64% for predicting no change", "least_change_taken_as_resolved": "26%"}, "refractive index": {"bar": "missed, with an error in a change of 4.1% among films, against a bar of 3.5% and 19% for predicting no change", "least_change_taken_as_resolved": "7%"}, "dielectric constant κ": {"bar": "missed, with an error in a change of 37% (45% among films), against a bar of 15% and 90% for predicting no change", "least_change_taken_as_resolved": "57%"}, "Tauc gap": {"bar": "missed, with an error in a change of 23%, against a bar of 9% and 39% for predicting no change", "least_change_taken_as_resolved": "26%"}, "mean bond length": {"bar": "missed, with an error in a change of 2.7% among films, against a bar of 2% and 22% for predicting no change", "least_change_taken_as_resolved": "4%"}, "mean coordination number": {"bar": "missed, with an error in a change of 13% (15% among films), against a bar of 10% and 69% for predicting no change", "least_change_taken_as_resolved": "17%"}}}, "atoms_in_the_cell": {"Ba": 10, "O": 62, "Ti": 26}, "density_g_per_cm3": 4.423, "youngs_modulus_gpa": 84.409, "mean_coordination": 6.306, "mean_bond_length_angstrom": 2.253, "formation_energy_ev_per_atom": -3.37, "static_dielectric_constant": 22.318, "refractive_index": 2.144, "tauc_gap_ev": 4.283, "bulk_modulus_gpa": 68.591, "shear_modulus_gpa": 32.593, "electronic_dielectric_constant": 4.376, "hse06_gap_between_levels_at_gamma_ev": 4.294, "failures": [], "structure_from_the_learned_potential": {"cubic_cell_side_angstrom": 11.052, "positions_angstrom": {"Ba": [[2.957, 5.864, 9.043], [9.087, 4.857, 4.787], [3.883, 7.247, 2.858], [6.447, 4.302, 0.178], [7.793, 1.434, 6.491], [10.783, 6.112, 0.486], [2.08, 10.721, 2.464], [3.714, 1.461, 9.365], [10.708, 1.872, 9.934], [1.867, 10.46, 6.81]], "O": [[8.693, 10.395, 4.854], [10.633, 6.182, 7.28], [0.353, 9.888, 4.236], [1.4, 2.888, 0.75], [4.107, 1.189, 3.19], [0.424, 1.458, 3.144], [2.665, 1.998, 5.575], [6.874, 2.433, 9.023], [8.937, 1.925, 3.945], [9.468, 7.673, 4.673], [7.841, 6.969, 6.751], [2.577, 8.578, 0.81], [4.611, 3.894, 9.426], [4.8, 2.512, 7.031], [5.629, 0.328, 5.32], [2.545, 10.208, 9.862], [3.727, 9.405, 4.549], [4.236, 2.568, 0.812], [5.928, 10.816, 9.69], [9.594, 9.11, 6.997], [9.646, 2.886, 1.431], [4.932, 3.274, 4.662], [3.049, 5.275, 4.825], [6.707, 0.376, 2.704], [0.952, 8.162, 6.431], [4.243, 8.222, 9.373], [2.644, 5.432, 0.667], [8.023, 8.888, 1.879], [0.27, 10.907, 0.381], [9.358, 7.723, 9.04], [6.267, 5.901, 4.523], [8.366, 9.656, 10.565], [10.67, 8.612, 0.614], [7.068, 4.274, 6.536], [11.006, 9.822, 8.903], [1.044, 7.626, 9.43], [8.787, 0.833, 0.286], [8.931, 5.001, 9.422], [10.244, 3.154, 7.426], [6.685, 8.896, 4.497], [4.732, 4.833, 2.222], [4.285, 10.886, 0.83], [5.416, 8.389, 0.78], [2.126, 4.011, 7.235], [0.572, 4.593, 9.561], [1.396, 1.607, 8.045], [6.718, 1.814, 0.714], [9.305, 10.99, 2.502], [4.621, 5.134, 6.965], [7.179, 9.646, 7.185], [7.708, 6.647, 0.03], [6.936, 8.296, 9.275], [7.209, 3.555, 2.758], [5.293, 7.835, 6.682], [10.924, 1.129, 5.824], [8.579, 0.335, 8.71], [2.131, 3.695, 2.992], [0.483, 4.103, 5.248], [6.404, 5.648, 8.602], [1.149, 6.977, 3.77], [10.926, 4.776, 2.763], [4.44, 10.165, 7.268]], "Ti": [[1.353, 5.058, 4.063], [0.855, 2.568, 6.662], [5.144, 9.569, 5.531], [5.745, 3.713, 8.063], [8.336, 1.757, 2.011], [10.407, 4.742, 8.342], [5.138, 1.155, 1.641], [0.931, 9.374, 10.352], [7.66, 10.041, 3.302], [7.885, 6.523, 9.151], [5.841, 4.38, 3.549], [10.214, 0.591, 4.253], [3.477, 3.985, 6.092], [5.425, 8.909, 8.175], [9.655, 10.145, 0.839], [7.145, 8.363, 0.282], [0.185, 8.171, 4.758], [8.255, 8.596, 5.833], [3.01, 3.897, 1.378], [3.884, 9.26, 10.905], [7.271, 0.876, 10.024], [0.339, 3.023, 2.215], [8.507, 9.517, 8.583], [4.345, 1.579, 4.958], [6.291, 5.962, 6.423], [10.947, 7.892, 8.01]]}}, "structure_relaxed_by_dft": {"cubic_cell_side_angstrom": 11.067, "positions_angstrom": {"Ba": [[2.961, 5.877, 9.024], [9.117, 4.902, 4.848], [3.888, 7.245, 2.865], [6.444, 4.287, 0.171], [7.796, 1.431, 6.499], [10.923, 6.141, 0.532], [2.082, 10.724, 2.474], [3.728, 1.467, 9.331], [10.708, 1.887, 9.976], [1.83, 10.473, 6.83]], "O": [[8.715, 10.414, 4.858], [10.607, 6.154, 7.313], [0.37, 9.922, 4.266], [1.401, 2.9, 0.758], [4.104, 1.182, 3.17], [0.439, 1.464, 3.158], [2.668, 1.923, 5.598], [6.892, 2.427, 9.019], [8.942, 1.928, 3.969], [9.526, 7.71, 4.655], [7.854, 6.98, 6.608], [2.557, 8.595, 0.805], [4.641, 3.916, 9.41], [4.829, 2.531, 7.022], [5.636, 0.325, 5.33], [2.519, 10.21, 9.845], [3.719, 9.444, 4.569], [4.23, 2.578, 0.788], [5.96, 10.804, 9.654], [9.619, 9.1, 7.014], [9.665, 2.869, 1.444], [4.891, 3.263, 4.639], [3.049, 5.287, 4.84], [6.708, 0.394, 2.699], [0.949, 8.138, 6.431], [4.268, 8.242, 9.386], [2.649, 5.442, 0.659], [8.026, 8.931, 1.879], [0.259, 10.931, 0.372], [9.355, 7.687, 9.041], [6.239, 5.895, 4.5], [8.411, 9.64, 10.582], [10.695, 8.629, 0.637], [7.075, 4.279, 6.509], [10.941, 9.798, 8.934], [1.036, 7.639, 9.426], [8.767, 0.817, 0.305], [8.924, 4.98, 9.528], [10.262, 3.165, 7.465], [6.695, 8.936, 4.501], [4.736, 4.83, 2.221], [4.256, 10.92, 0.798], [5.405, 8.45, 0.791], [2.175, 3.971, 7.239], [0.585, 4.612, 9.579], [1.378, 1.608, 8.085], [6.697, 1.802, 0.678], [9.326, 11.022, 2.516], [4.632, 5.145, 6.967], [7.22, 9.644, 7.203], [7.669, 6.667, 0.088], [6.96, 8.29, 9.306], [7.188, 3.501, 2.739], [5.321, 7.86, 6.711], [10.936, 1.148, 5.842], [8.605, 0.332, 8.735], [2.144, 3.712, 2.998], [0.507, 4.117, 5.278], [6.463, 5.664, 8.568], [1.179, 6.992, 3.737], [10.935, 4.77, 2.79], [4.441, 10.187, 7.281]], "Ti": [[1.36, 5.065, 4.07], [0.853, 2.585, 6.702], [5.145, 9.581, 5.553], [5.776, 3.731, 8.049], [8.329, 1.765, 2.022], [10.378, 4.742, 8.412], [5.129, 1.161, 1.62], [0.906, 9.393, 10.369], [7.665, 10.075, 3.302], [7.895, 6.526, 9.253], [5.837, 4.361, 3.546], [10.236, 0.607, 4.269], [3.521, 3.994, 6.085], [5.456, 8.958, 8.205], [9.66, 10.16, 0.855], [7.133, 8.402, 0.288], [0.221, 8.186, 4.738], [8.289, 8.636, 5.816], [3.003, 3.894, 1.369], [3.857, 9.278, 10.906], [7.278, 0.88, 10.021], [0.335, 3.023, 2.228], [8.556, 9.532, 8.608], [4.332, 1.55, 4.952], [6.304, 5.988, 6.406], [10.955, 7.871, 8.004]]}}, "run_times": ["melt and quench on the learned potential PET-MAD-S 1.6 (with VASP's single points, to correct its pressure), 6 runs (98 to 100 atoms): 5,301 to 6,406 s each on 4 vCPUs (AMD EPYC, Intel Xeon).", "r²SCAN+rVV10 relaxation in VASP, 6 runs (98 to 100 atoms): 1,167 to 5,300 s each on 16 vCPUs (AMD EPYC, Intel Xeon).", "r²SCAN response to a field in VASP, 4 runs (98 atoms): 1,116 to 2,567 s each on 16 vCPUs (AMD EPYC, Intel Xeon).", "r²SCAN+rVV10 force constants in VASP, 4 runs (98 atoms): 705 to 1,806 s each on 16 vCPUs (AMD EPYC, Intel Xeon).", "r²SCAN+rVV10 elastic constants in VASP, 6 runs (98 to 100 atoms): 1,352 to 2,993 s each on 16 vCPUs (AMD EPYC, Intel Xeon).", "HSE06 levels in VASP, 4 runs (98 atoms): 244 to 443 s each on 16 vCPUs (AMD EPYC, Intel Xeon).", "r²SCAN optical spectrum in VASP, 4 runs (98 atoms): 818 to 1,521 s each on 16 vCPUs (AMD EPYC, Intel Xeon)."]}